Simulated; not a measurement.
{"formula": "C2H4ONF", "space_group": "P-1", "property": "spin–orbit splittings at the band edges", "method": {"name": "r²SCAN with spin–orbit coupling", "program": "dft", "known_error": "In our tests on 11 semiconductors with no atom heavier than tellurium, r²SCAN's split-off energies were typically 5% under the measured ones (in Carrier and Wei, arXiv:cond-mat/0403409), while its gaps are usually too narrow, and its spin splittings have had only one test against measurement (Sakano et al., arXiv:1205.3005)."}, "notes": ["The bands, and so the gap, were made self-consistent with spin–orbit coupling, with no atom moved.", "The crystal has an inversion, which with time reversal keeps every level twofold, so no band's spins are split.", "Coordinates of k are in the reciprocal axes of the conventional cell.", "The remaining notes are on the crystal's structure and ground state.", "In a crystal of molecules, the gap in r²SCAN+rVV10 was typically 35 to 45% narrower than by G₀W₀ in our tests."], "values": {"r²SCAN_gap_without_the_coupling_eV": 5.15, "r²SCAN_gap_with_the_coupling_eV": 5.15, "valence_top_at": "near k = (0.42, 0.04, 0)", "conduction_bottom_at": "zone-boundary point k = (0, 0.5, 0)", "valence_spin_splitting_meV": 0, "valence_spin_splitting_coefficient_α_eV_Å": 0, "conduction_spin_splitting_meV": 0, "conduction_spin_splitting_coefficient_α_eV_Å": 0}, "structure": {"cell": {"a": 5.056, "b": 4.983, "c": 6.488, "alpha": 100.65, "beta": 102.59, "gamma": 98.35}, "sites": [["C", "2i", 0.1553, 0.3877, 0.1983], ["C", "2i", 0.2635, 0.6719, 0.3453], ["H", "2i", 0.1513, 0.8211, 0.279], ["H", "2i", 0.2324, 0.6685, 0.5063], ["H", "2i", 0.2568, 0.0701, 0.0077], ["H", "2i", 0.4665, 0.6518, 0.8556], ["O", "2i", 0.0941, 0.7148, 0.8345], ["N", "2i", 0.3302, 0.2613, 0.1109], ["F", "2i", 0.4556, 0.2419, 0.6363]], "relaxed_in": "r²SCAN+rVV10", "starting_structure": "a measured one from the Crystallography Open Database"}, "ground_state": {"method": "r²SCAN+rVV10", "program": "dft", "energy_above_hull_meV_per_atom": 204, "magnetic_order": "none"}, "notes_on_the_results": {"notes": ["Without the coupling, neither edge is a threefold level that lies clear of the other bands, so no split-off energy is given.", "The remaining notes are on the crystal's structure and ground state.", "Its volume ends 12% smaller and its cell's b ends 7% shorter than in the measured structure from which it began. The calculation leaves out thermal and zero-point expansion."]}, "run_times": {"this_property": ["r²SCAN single point (18 atoms, 72 k-points): 10 s on 4 vCPUs (AMD EPYC).", "r²SCAN single point (18 atoms, 280 k-points): 9 s on 16 vCPUs (AMD EPYC).", "r²SCAN single point with band energies, 2 runs (18 atoms, 72 k-points): 6 s (bands at 45 k-points) and 10 s (bands at 260 k-points) on 16 vCPUs (AMD EPYC).", "r²SCAN single point with band energies (18 atoms, 72 k-points, bands at 30 k-points): 11 s on 4 vCPUs (AMD EPYC).", "r²SCAN+SOC single point with band energies (18 atoms, 72 k-points, with a search for the band edges over many further k-points): 9 s on 16 vCPUs (AMD EPYC).", "Together these used 10 vCPU-minutes."]}}